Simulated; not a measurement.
{"formula": "Sr2CoWO6", "space_group": "C2/m", "property": "electric field gradients and quadrupole couplings", "method": {"name": "r²SCAN+U (U = 2.3 eV on Co and 3 eV on W)", "program": "dft", "known_error": "In our tests on 74 crystals, none a known magnet or with a U, 83 quadrupole couplings lay typically 10% from the measured ones, but small ones can be far off, and in four salts with nearly degenerate d orbitals Fe's Mössbauer splittings were mostly 1.6 to 3 times too large."}, "notes": ["The gradients are for atoms at rest. Vzz is the tensor's principal value of largest size. A coupling is the size of eQVzz/h, for the isotope's tabulated quadrupole moment Q (Stone, IAEA, INDC(NDS)-0833, 2021). A site's number counts its element's sites in the structure's order.", "Spin–orbit coupling is left out, which can move the gradients at and beside W. In our tests it moved some heavy elements' by next to nothing, and Bi's in Bi₂Se₃ by over half.", "We haven't compared a gradient at W with measurement, so the known error doesn't cover it.", "The gradients are those of the magnetic state, whose order, uneven filling of the orbitals or slight distortion can give a site a gradient or an asymmetry that the structure's symmetry forbids. Where it makes a site's atoms differ, the largest is given. An NQR line leaves out the hyperfine field of that order, which would split it.", "The remaining notes are on the crystal's structure and ground state.", "A measured crystal that otherwise matches it is reported with a distortion to a lower symmetry, which the calculated one lacks.", "In our tests on oxides, the gap in r²SCAN with a U missed measured ones by 0.5 eV on average, and was about as often too wide as too narrow.", "r²SCAN+U can choose the wrong magnetic order, or give one to a crystal that really has none.", "With a U, an order of the d orbitals can distort a crystal far more than it really does."], "caution": "The crystal's structure or ground state is in some doubt; see the notes after the results.", "structure": {"cell": {"a": 9.717, "b": 5.596, "c": 5.647, "beta": 125.52}, "sites": [["Sr", "4i", 0.2512, 0, 0.7556], ["Co", "2a", 0, 0, 0], ["W", "2d", 0, 0.5, 0.5], ["O", "4i", 0.2608, 0, 0.3175], ["O", "8j", 0.03, 0.2595, 0.7683]], "relaxed_in": "r²SCAN+U (U = 2.3 eV on Co and 3 eV on W)", "starting_structure": "a calculated one from the Materials Project"}, "values": {"sites": {"Sr": {"Vzz_1e21_V_per_m2": -2.68, "asymmetry": 0.59, "isotope": "87Sr", "quadrupole_coupling_size_MHz": 19.8, "highest_NQR_line_MHz": 3.2}, "Co": {"Vzz_1e21_V_per_m2": 10.4, "asymmetry": 0.04, "Vzz_axis": "at 53° to its shortest bond (to O)", "isotope": "59Co", "quadrupole_coupling_size_MHz": 105, "highest_NQR_line_MHz": 22.5}, "W": {"Vzz_1e21_V_per_m2": 2.54, "asymmetry": 0.51}, "O1": {"Vzz_1e21_V_per_m2": 2.6, "asymmetry": 0.28, "isotope": "17O", "quadrupole_coupling_size_MHz": 1.61, "highest_NQR_line_MHz": 0.476}, "O2": {"Vzz_1e21_V_per_m2": 2.54, "asymmetry": 0.17, "isotope": "17O", "quadrupole_coupling_size_MHz": 1.57, "highest_NQR_line_MHz": 0.468}}}, "ground_state": {"method": "r²SCAN+U", "program": "dft", "energy_above_hull_meV_per_atom": 0, "magnetic_order": "antiferromagnetic"}, "notes_on_the_results": {"notes": ["By Löwdin's projections, Co's d orbitals hold 7.21 electrons, and dxy + dx²−y² − (dxz + dyz)/2 − dz² is +0.40, with z along the axis of Vzz. These counts move charge from anions to cations, so they compare only between sites with like neighbours, and to about 0.03 electron. A positive imbalance makes Vzz more positive, but uneven p orbitals, which aren't counted, often outweigh it.", "The remaining notes are on the crystal's structure and ground state.", "The crystal's relaxation began in space group Fm-3m with 10 atoms in the primitive cell, and didn't keep that symmetry.", "The electrons with a U may settle in several states, and this is the lowest that a search found in this cell."]}, "run_times": {"this_property": ["r²SCAN+U single point with electric field gradients (20 atoms, 192 k-points, spin-polarised): 37 s on 16 vCPUs (AMD EPYC).", "r²SCAN+U single point (20 atoms, 192 k-points, spin-polarised): 51 s on 16 vCPUs (AMD EPYC).", "Together these used 23 vCPU-minutes."]}}